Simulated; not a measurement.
{"formula": "Sr2In3", "space_group": "Cmce", "property": "plasma frequency and Fermi velocity", "method": {"name": "r²SCAN", "program": "The DFT code and BoltzTraP2 26.3.1", "known_error": "In our tests on 28 metals, its plasma frequencies missed the measured ones by 13% in the median and were mostly too high, most of all in the magnets Fe and FeSn, at 1.7 and 2.6 times the measured."}, "notes": ["BoltzTraP2 interpolated the bands from 1980 irreducible k-points. The sums over the Fermi surface are at 300 K, without spin–orbit coupling. The plasma frequency is Drude's, unscreened. All electrons are taken to have one mean free path λ, which isn't calculated. Correlations that make electrons heavier are left out."], "caution": "The crystal's structure or ground state is in some doubt; see the notes after the results.", "values": {"plasma_frequency_eV": 3.23, "rms_fermi_velocity_1e5_m_per_s": 4.99, "resistivity_times_mean_free_path_1e-16_ohm_m2": 27.0, "lowest_plasma_frequency_eV": 2.12, "highest_plasma_frequency_eV": 4.2, "resistivity_times_mean_free_path_along_best_axis_1e-16_ohm_m2": 19.2, "resistivity_times_mean_free_path_along_worst_axis_1e-16_ohm_m2": 48.5}, "structure": {"cell": {"a": 6.329, "b": 11.741, "c": 8.771}, "sites": [["Sr", "8f", 0, 0.1549, 0.398], ["In", "4a", 0, 0, 0], ["In", "8e", 0.25, 0.3911, 0.25]], "relaxed_in": "r²SCAN", "starting_structure": "a calculated one from the Alexandria database"}, "ground_state": {"method": "r²SCAN", "program": "dft", "energy_above_hull_meV_per_atom": 83, "magnetic_order": "none"}, "notes_on_the_results": {"notes": ["The plasma frequency is 4.20 eV along a, 3.04 along c and 2.12 along b, with a root mean square of 3.23. On their own k-mesh, these sums have 0.52 states per eV and atom at the Fermi level.", "The resistivity times λ is 19.2 × 10⁻¹⁶ Ω m² along a, 25.8 along c and 48.5 along b, with a harmonic mean of 27.0.", "The remaining notes are on the crystal's structure and ground state.", "Another structure of this formula, one from Alexandria in space group Fdd2, lies 37 meV per atom below the crystal."]}, "run_times": {"this_property": ["r²SCAN single point with band energies, 9 runs (10 atoms, 160 k-points): from 7 s (bands at 52 k-points) to 47 s (bands at 1,980 k-points) on 16 vCPUs, summing to 3.1 min.", "BoltzTraP2, band interpolation and Boltzmann transport, 5 runs (10 atoms, 6 bands): from 4 s (136 irreducible k-points) to 32 s (1,980 irreducible k-points) on 4 vCPUs (Intel Xeon), summing to 62 s.", "Together these used 55 vCPU-minutes."]}}